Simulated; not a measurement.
{"formula": "C5H8Cl8N6O4P6", "space_group": "P-1", "property": "relaxed structure and formation energy", "method": {"name": "r²SCAN+rVV10", "program": "dft", "known_error": "On molecular and organic crystals with hydrogen in our tests, none with a Hubbard U, it put 14 formation energies 0.1 eV per atom below their measured enthalpies, and made volumes 5% too small, on average. Its competing phases and elements may have used any of our builds. Put on one zero, their energies agreed within 0.13 meV per atom in nine of ten, but about one magnetic run in fifty ended in another state."}, "notes": ["The hull is built from a list of measured and predicted phases of these elements, in the same method. Most of those were relaxed by a learned potential and then loosely by DFT, which in a few left the potential's cell as it was.", "The formation energy leaves out zero-point energy, which matters with so much hydrogen.", "The cohesive energy is relative to free atoms, and not to free molecules.", "An organic compound can lie far above the hull and still keep, since its bonds change only over high barriers.", "The groups are judged by their atoms' distances, and leave out bonds to metals.", "A label such as C1 counts that element's sites, in the structure's order.", "The formation energy is relative to graphite, H₂ molecules, black P (measured enthalpies usually start from red P or else from white P, which lies higher), O₂ molecules, N₂ molecules and Cl₂ molecules.", "Our list of phases has no other structure of this formula, so none was compared.", "In a crystal of molecules, the gap in r²SCAN+rVV10 was typically 35 to 45% narrower than by G₀W₀ in our tests."], "values": {"formation_energy_eV_per_atom": -0.654, "energy_above_hull_meV_per_atom": 194, "cohesive_energy_eV_per_atom": 4.14, "band_gap_eV": 4.52, "gap_is_direct": false, "least_direct_gap_eV": 4.56, "density_g_per_cm3": 2.05, "volume_Å3_per_atom": 15.03, "magnetic_order": "none", "covalent_groups_of_non_metals_per_formula_unit": {"C5H8Cl8N6O4P6": 1}, "dimensions_of_bonding": 0, "is_polar": false, "nearest_neighbours_Å": {"C–H": 1.09, "C–O": 1.44, "C–C": 1.53, "P–N": 1.58, "P–O": 1.58, "P–Cl": 1.99}, "neighbours": {"C1, C2, C4 and C5": "2 H at 1.09 Å (108 to 110° apart), 1 O at 1.44 to 1.46 Å and 1 C at 1.53 to 1.54 Å (O–C–C 110 to 113°)", "C3": "4 C (3 at 1.53 and 1 at 1.54 Å)", "H1, H2, H3, H4, H5, H6, H7 and H8": "1 C at 1.09 Å", "P1 and P2": "1 O at 1.58 to 1.59 Å, 2 N at 1.59 to 1.60 Å and 1 Cl at 1.99 to 2.00 Å", "P3, P4 and P6": "2 N at 1.58 to 1.59 Å (118 to 119° apart) and 2 Cl at 1.99 to 2.02 Å", "P5": "2 N at 1.58 and 1.60 Å and 2 O at 1.58 Å", "O1, O2, O3 and O4": "1 C at 1.44 to 1.46 Å and 1 P at 1.58 to 1.59 Å (C–O–P 116 to 119°)", "N1, N2, N3, N4, N5 and N6": "2 P at 1.58 to 1.60 Å (114 to 122° apart)", "Cl1, Cl2, Cl3, Cl4, Cl5, Cl6, Cl7 and Cl8": "1 P at 1.99 to 2.02 Å"}, "lowest_mixture_of_other_formulas": [{"formula": "NH4Cl", "space_group": "P-43m", "share_of_atoms": 0.324, "formation_energy_eV_per_atom": -0.706, "structure_is_from": "the Materials Project"}, {"formula": "PON", "space_group": "I2_12_12_1", "share_of_atoms": 0.324, "formation_energy_eV_per_atom": -1.325, "structure_is_from": "the Materials Project"}, {"formula": "PCl3", "space_group": "P2_12_12_1", "share_of_atoms": 0.216, "formation_energy_eV_per_atom": -0.875, "structure_is_by_analogy": true}, {"formula": "C", "share_of_atoms": 0.135}], "energy_above_that_mixture_meV_per_atom": 194}, "measured": ["Measured at 120 K: a = 6.161 Å, b = 7.823 Å, c = 24.125 Å, α = 96.23°, β = 95.03° and γ = 99.08° (Coles et al., Dalton transactions, 2006; COD 7006689). The relaxed volume is 2.0% smaller. In the measured cell, the relaxed fractional coordinates put every atom but H within 0.10 Å of its measured place, and every H within 0.17 Å. A measured place of H is often rough, above all where it was found with X-rays, which hardly see H and put it too near the atom that it is bonded to.", "Measured: volume 15.34 Å³/atom (120 K, diffraction)."], "structure": {"cell": {"a": 6.101, "b": 7.809, "c": 23.92, "alpha": 96.1, "beta": 94.68, "gamma": 99.32}, "sites": [["C", "2i", 0.0206, 0.3401, 0.3262], ["C", "2i", 0.0445, 0.2975, 0.2237], ["C", "2i", 0.1726, 0.385, 0.2799], ["C", "2i", 0.243, 0.5807, 0.2771], ["C", "2i", 0.3848, 0.3066, 0.2913], ["H", "2i", 0.0185, 0.8408, 0.7742], ["H", "2i", 0.0232, 0.2064, 0.3351], ["H", "2i", 0.0936, 0.637, 0.7879], ["H", "2i", 0.1496, 0.6462, 0.6877], ["H", "2i", 0.3321, 0.6462, 0.3171], ["H", "2i", 0.3401, 0.1692, 0.2976], ["H", "2i", 0.3545, 0.6002, 0.2442], ["H", "2i", 0.4886, 0.3788, 0.3283], ["P", "2i", 0.0417, 0.4026, 0.6006], ["P", "2i", 0.0466, 0.2276, 0.6909], ["P", "2i", 0.2159, 0.9187, 0.4082], ["P", "2i", 0.3295, 0.9084, 0.1249], ["P", "2i", 0.4096, 0.2332, 0.1846], ["P", "2i", 0.4529, 0.8077, 0.9207], ["O", "2i", 0.0562, 0.6662, 0.2608], ["O", "2i", 0.0979, 0.4519, 0.3787], ["O", "2i", 0.1872, 0.3128, 0.1787], ["O", "2i", 0.4747, 0.6818, 0.755], ["N", "2i", 0.1268, 0.751, 0.4371], ["N", "2i", 0.1414, 0.9217, 0.3433], ["N", "2i", 0.1852, 0.3532, 0.6532], ["N", "2i", 0.3553, 0.0254, 0.1841], ["N", "2i", 0.4411, 0.9914, 0.0742], ["N", "2i", 0.4377, 0.6942, 0.861], ["Cl", "2i", 0.0024, 0.8176, 0.101], ["Cl", "2i", 0.144, 0.1321, 0.4527], ["Cl", "2i", 0.1485, 0.78, 0.9467], ["Cl", "2i", 0.2561, 0.5191, 0.5517], ["Cl", "2i", 0.2616, 0.1191, 0.7366], ["Cl", "2i", 0.3793, 0.3033, 0.0211], ["Cl", "2i", 0.4425, 0.6853, 0.1339], ["Cl", "2i", 0.4484, 0.0336, 0.5809]], "relaxed_in": "r²SCAN+rVV10", "before_relaxation": {"source": "a measured one from the Crystallography Open Database", "space_group": "P-1", "cell": {"a": 6.161, "b": 7.823, "c": 24.125, "alpha": 96.23, "beta": 95.03, "gamma": 99.08}, "sites": [["C", "2i", 0.0187, 0.3419, 0.3248], ["C", "2i", 0.0404, 0.3, 0.2231], ["C", "2i", 0.1689, 0.3867, 0.2787], ["C", "2i", 0.238, 0.583, 0.2766], ["C", "2i", 0.379, 0.3075, 0.2898], ["H", "2i", 0.0124, 0.8249, 0.7744], ["H", "2i", 0.0159, 0.2183, 0.3307], ["H", "2i", 0.0901, 0.6438, 0.785], ["H", "2i", 0.1341, 0.6434, 0.6875], ["H", "2i", 0.312, 0.6384, 0.3137], ["H", "2i", 0.3368, 0.1837, 0.2954], ["H", "2i", 0.346, 0.6004, 0.2488], ["H", "2i", 0.4657, 0.3699, 0.3246], ["P", "2i", 0.0413, 0.4022, 0.6016], ["P", "2i", 0.0491, 0.2259, 0.6903], ["P", "2i", 0.2119, 0.9178, 0.408], ["P", "2i", 0.3294, 0.9125, 0.1237], ["P", "2i", 0.4006, 0.2361, 0.1835], ["P", "2i", 0.459, 0.8034, 0.9202], ["O", "2i", 0.0502, 0.6688, 0.2615], ["O", "2i", 0.0959, 0.4527, 0.3773], ["O", "2i", 0.1822, 0.3165, 0.1782], ["O", "2i", 0.4838, 0.6815, 0.7566], ["N", "2i", 0.1256, 0.7498, 0.4362], ["N", "2i", 0.1359, 0.9216, 0.3439], ["N", "2i", 0.1853, 0.3515, 0.6533], ["N", "2i", 0.3462, 0.0289, 0.1821], ["N", "2i", 0.4405, 0.9959, 0.0741], ["N", "2i", 0.4493, 0.6909, 0.8612], ["Cl", "2i", 0.0115, 0.8164, 0.0979], ["Cl", "2i", 0.1415, 0.1282, 0.4525], ["Cl", "2i", 0.1578, 0.7735, 0.9445], ["Cl", "2i", 0.2496, 0.5187, 0.5534], ["Cl", "2i", 0.2624, 0.1173, 0.7352], ["Cl", "2i", 0.3764, 0.3046, 0.0216], ["Cl", "2i", 0.4484, 0.6952, 0.134], ["Cl", "2i", 0.4578, 0.0353, 0.5812]]}}, "notes_on_the_results": {"notes": ["DFT reaches this structure both by itself and after a learned potential has taken the relaxation's first steps. No distortion of lower symmetry was looked for, except any that an order of spins or orbitals brings, so the crystal may be unstable against one.", "Through their 1 O, 2 N and 1 Cl, P1 and P2 each share corners with 2 P (P–N–P 114 to 121°). Through their 2 N and 2 Cl, P3, P4 and P6 each share corners with 2 P (P–N–P 117 to 122°). Through its 2 O and 2 N, P5 shares corners with 2 P (P–N–P 118°). That count leaves out C.", "The strongest bonds, judged by their lengths, form separate C₅H₈P₆O₄N₆Cl₈ groups, and the shortest contact between those is H–H at 2.31 Å. Between atoms other than H it is N–Cl at 3.18 Å.", "No moments survive from a start with parallel spins.", "The band gap is indirect, from the zone-boundary point k = (0.5, −0.5, 0) to the zone-boundary point k = (0.5, 0, 0). The least direct gap lies at the zone-boundary point k = (0.5, 0, 0). Here k is in the reciprocal axes of the conventional cell."]}, "run_times": {"relaxation_and_ground_state": ["The learned potential PET-MAD, first guess at the structure, which DFT may not use (74 atoms): 45 s on 4 vCPUs (AMD EPYC).", "r²SCAN+rVV10 single point, 2 runs (74 atoms, 12 k-points, spin-polarised): 23 to 33 s each on 16 vCPUs (Intel Xeon).", "r²SCAN+rVV10 relaxation, 4 runs (74 atoms): from 31 s (12 k-points, 5 steps) to 91 s (12 k-points, 10 steps) on 16 vCPUs (Intel Xeon), summing to 4.2 min.", "r²SCAN+rVV10 single point with band energies, 2 runs (74 atoms, 12 k-points): 45 s (bands at 43 k-points) and 2.1 min (bands at 69 k-points) on 16 vCPUs (Intel Xeon).", "Together these used 2.2 vCPU-hours."]}}